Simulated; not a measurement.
{"formula": "Ba2PdCu", "space_group": "R3m", "property": "orbital make-up of the electronic states", "method": {"name": "r²SCAN+rVV10, with Löwdin's projections of the states", "program": "our DFT code", "known_error": "In our tests on 61 crystals, our DFT code and VASP agreed within 0.05 eV on a centre and 1 point on a share nine times in ten, but another choice of orbitals often changes a share by 10 to 60% of itself, and typically moves a centre by 0.1 eV, or by 0.3 for an early metal's d and 0.7 for a metal's p."}, "notes": ["Our DFT code projects the states on free atoms' orbitals, made orthogonal by Löwdin's method, and our own script averages over energy, so counts and shares are approximate.", "A shell's centre is the mean energy of the middle 80% of its filled states, over all its element's atoms, and its marks are the means around their 10% and 90% points. Its count includes its share of the bonds, so a formally empty shell has one too.", "Energies are from the Fermi level, and states are counted down to −12 eV, or −17 for Ba 5p. A shell may have gaps between its marks, so its centre is a mean and needn't be a level. Weight in a distant band can pull a mark far out, and the centre too.", "Densities of states are of both spins, and are converged to about 5%, except beside narrow peaks and in dips. Those at the Fermi level are averaged over about 0.1 eV, so beside a steep edge they take in its tail.", "The rest of the states lies in shells that aren't named, such as most elements' outer s, or in no orbital, as between the atoms. Most metals' empty p shells aren't projected on, so their neighbours' counts and shares take in part of that weight.", "The empty d shell of Ba is projected on for the shares, and not for the counts.", "The d shell of Ba is wide enough to take in part of the neighbours' states, so its weight at the Fermi level can be too high.", "These states are calculated without spin–orbit coupling, which would split Ba 5p."], "values": {"filled_shells": {"Ba 5p": {"electrons_per_atom": 6.0, "centre_eV": -14.24, "lower_mark_eV": -14.4, "upper_mark_eV": -14.1}, "Pd 4d": {"electrons_per_atom": 9.6, "centre_eV": -2.97, "lower_mark_eV": -3.9, "upper_mark_eV": -1.9}, "Cu 3d": {"electrons_per_atom": 9.8, "centre_eV": -2.79, "lower_mark_eV": -3.5, "upper_mark_eV": -1.9}}, "states_at_the_fermi_level_per_eV_per_atom": 0.96, "mean_states_per_eV_per_atom_in_ranges_from_the_fermi_level": {"−1.5 to 0 eV": 0.49, "−0.3 to 0 eV": 0.71, "0 to 0.3 eV": 0.73, "0 to 1.5 eV": 0.97}, "shares_at_the_fermi_level_percent": {"Ba 5d": 58, "Pd 4d": 6, "Cu 3d": 3, "the rest": 33}, "states_at_the_fermi_level_per_eV_per_atom_of_its_element": {"Ba 5d": 1.12, "Pd 4d": 0.22, "Cu 3d": 0.11}}, "structure": {"cell": {"a": 4.487, "c": 24.884}, "sites": [["Ba", "3a", 0, 0, 0], ["Ba", "3a", 0, 0, 0.1631], ["Pd", "3a", 0, 0, 0.4146], ["Cu", "3a", 0, 0, 0.7483]], "relaxed_in": "r²SCAN+rVV10", "starting_structure": "a calculated one from the Alexandria database"}, "ground_state": {"method": "r²SCAN+rVV10", "program": "our DFT code", "energy_above_hull_meV_per_atom": 14, "magnetic_order": "none"}, "notes_on_the_results": {"notes": ["Within 1.5 eV of the Fermi level the density of states, per eV and atom and averaged over about 0.1 eV, is highest (1.70) at the upper end of that range. Within 1.5 eV of the Fermi level it is lowest (0.16) at −0.45 eV."]}, "run_times": {"this_property": ["Our DFT code, r²SCAN+rVV10 single point with density of states, 2 runs (4 atoms, 9×9×9 k-mesh, 17×17×17 k-mesh for the density of states): 31 to 34 s each on 16 vCPUs (AMD EPYC).", "Of these, the runs added for the analysis of the shells (methods run: r²SCAN+rVV10) used 8.3 vCPU-minutes.", "Of these, the runs added for the analysis of the Fermi level (methods run: r²SCAN+rVV10) used 9.1 vCPU-minutes.", "A calculation may also rest on runs that weren't added for it."]}}